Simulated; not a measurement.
{"what": "Modifying a surface, as before an etch: added HF, on bare AlN(10-10)", "coverage": "4 HF molecules in the cell, which is 4.3 per nm², or 2/3 for each (1×1) cell of the unreconstructed face", "series": "The coverage changes, through 1, 2, 3, 4, 6 and 9 in the cell.", "method": "Plane-wave PAW DFT in our DFT code, with a smooth cutoff centred on 570 eV, a Γ-centred 2×2 mesh, a dipole correction, and Gaussian smearing of 0.02 eV, extrapolated to zero. Slabs and gases were relaxed in r²SCAN+rVV10. RPBE, rev-vdW-DF2 and HSE06 are single points on the r²SCAN+rVV10 structures and lattice, and of those only rev-vdW-DF2 has dispersion. The cell keeps the untreated lattice, so a modified layer can be strained. Energies have no zero-point, thermal or spin–orbit terms, and none is a barrier. Each slab's energy had a search for lower electronic states, spin-polarised ones included (a lighter one in HSE06). Each gas is the lowest of a few shapes, in each functional's own lowest spin, which needn't be the measured ground state.", "starting_surface": "Al₄₈N₄₈, over 92.6 Å². The slab was cut from the bulk crystal, with 4 bilayers and a bare, relaxed back. The lowest 2 are held.", "search": "Basin hopping with short anneals, on the learned potentials PET-MAD-XS and PET-MAD-S (1.6), which have no spin, tried 9,999 structures, with the added atoms on the surface, in its bonds and beneath it. The lowest structures on like materials, at a lower coverage (repeated at other sites) and with other added elements were also tried here, first on a learned potential. The surface's own atoms could move, but none was added or lost. A structure didn't count if a molecule had come off (but for a hydride that hydrogen bonds hold), if two like added atoms had bonded, if one lay among the held atoms, or if it stood over 6 Å above the starting top. DFT calculated 16 of them and relaxed 2, with PET-MAD-S choosing the optimiser's steps. The lowest in this cell needn't be the real surface's form, nor one that it can reach.", "known_errors": "This surface's values haven't been checked against measurements. On elemental metals, r²SCAN+rVV10 overbound 14 measured adatoms by a mean 12% of their bonds (0.41 eV), and RPBE erred by 5%. Against nine measured enthalpies of reactions among main-group gases, the bare electronic energies were off by a mean 2% (0.16 eV) in r²SCAN+rVV10, 8% in RPBE, 5% in rev-vdW-DF2 and 2% in HSE06. Against four of tungsten's fluorides, which also lack spin–orbit coupling, r²SCAN+rVV10 overbound by a mean 7% (0.9 eV). Removal energies haven't been checked against measurements, and aren't etch rates. They can jump by several eV between coverages, with how well the hole heals. Of about 1,600 whose remaining atoms another calculation also reached, a fifth were over 10% lower with the rest in its lowest known form. RPBE's removal energies can be far below the others'. In one test each on Si, TiN and HfO₂, relaxing the slabs in RPBE at its own volume raised them by 1, 5 and 19% (up to 0.65 eV), which closed under a fifth of that difference. A second search, twice as hard and from another seed, ended over 0.05 eV a cell above or below the first in 3 of 78 plain overlayers, and in 33 of 76 rebuilt layers. Those 33 differed by a median 3% of the mean reaction energy (0.04 eV), and four by over 10%. On the same structures and one k-point, VASP differed from our DFT code by a mean 0.7% in both 173 reaction energies (0.01 eV) and 100 removal energies (0.03 eV).", "lowest_structure_in_r²SCAN+rVV10": "The added atoms lie on the surface, and break none of its back bonds. Still whole: 0 of the 4 HF.", "reaction_energies_eV (negative is downhill)": [{"reaction": "HF(g) → HF(surface, split or whole)", "mean_from_the_starting_surface": {"r²SCAN+rVV10": -3.81, "RPBE": -3.23, "rev-vdW-DF2": -3.54, "HSE06": -3.58}, "methods_on_its_sign": "they agree", "mean_from_3_to_4_in_the_cell": {"r²SCAN+rVV10": -3.94, "RPBE": -3.32, "rev-vdW-DF2": -3.67, "HSE06": -3.68}}], "taking_off_an_atom": {"about": "The energy to take one atom of the surface into the gas, alone or with ligands from within 5 Å. PET-MAD-S ranked up to 12 unlike atoms that have enough within that reach, mostly with only their own and the nearest others, and DFT relaxed what the easiest of those left behind. That had no further search, so each value is an upper bound on its reaction's energy in this cell. A lone atom was taken from a modified site. Bonds and moves are net changes, since a like atom can drop into the hole. Only these products were tried.", "from_this_surface": [{"leaves_as": "AlF₃(g)", "its_unpaired_electrons_in_r²SCAN+rVV10": 0, "energy_eV": {"r²SCAN+rVV10": 7.57, "RPBE": 5.99, "rev-vdW-DF2": 6.94, "HSE06": 6.98}, "methods_on_the_sign": "they agree", "bonds_cut": {"Al–N": 3, "Al–F": 2}, "net_bonds_gained_by_the_rest": {"Al–N": 1}, "its_ligands": "It had 1 of its 3 ligands, and took 2 from other atoms.", "atoms_tried": 2, "largest_move_of_the_rest_Å": 0.85}, {"leaves_as": "NH₃(g)", "its_unpaired_electrons_in_r²SCAN+rVV10": 0, "energy_eV": {"r²SCAN+rVV10": 6.66, "RPBE": 5.34, "rev-vdW-DF2": 6.2, "HSE06": 6.28}, "methods_on_the_sign": "they agree", "bonds_cut": {"Al–N": 3, "N–H": 2}, "net_bonds_gained_by_the_rest": {"Al–N": 1}, "its_ligands": "It had 1 of its 3 ligands, and took 2 from other atoms.", "atoms_tried": 2, "largest_move_of_the_rest_Å": 0.91}]}, "the_modified_layer": {"about": "All in r²SCAN+rVV10, as means over each group. For the surface's own atoms, two numbers are the values before and after the modification. Bonds are judged by distance. A back bond joins two of the starting surface's atoms, other than H and terminal groups, and counts as broken once it's 25% longer or another atom has gone into it. ICOHP (more negative for a stronger covalent bond, and not a bond energy) and the bond order ICOBI come from our DFT code's own, still provisional projection, and compare only between bonds of the same elements. Bader's charges are left out where their basins are in doubt. Löwdin's depend on the projection, and show only trends.", "added_atoms": [{"atoms": "4 F, bonded to 1 Al", "height_over_those_Å": 1.57, "Bader_charge_e": -0.89, "Löwdin_charge_e": -0.54, "F–Al": {"length_Å": 1.67, "ICOHP_eV": -7.62, "ICOBI": 0.61}}, {"atoms": "4 H, bonded to 1 N", "height_over_those_Å": 0.96, "Bader_charge_e": 0.41, "Löwdin_charge_e": 0.34, "H–N": {"length_Å": 1.026, "ICOHP_eV": -8.63, "ICOBI": 0.83}}], "lowest_and_highest_added_atom_over_the_starting_top_Å": [0.97, 1.62], "mean_distance_to_the_nearest_like_added_atom_Å": {"F": 3.29, "H": 3.14}, "the_surface's_atoms": [{"atoms": "4 Al, bonded to 1 F of the added atoms", "rise_Å": 0.25, "Bader_charge_e": [2.43, 2.54], "change_of_Löwdin_charge_e": 0.1, "back_bonds_an_atom": {"before": 3.0, "kept": 3.0}, "kept_back_bonds": {"to": "N", "length_Å": [1.81, 1.884], "ICOHP_eV": [-6.41, -5.46], "ICOBI": [0.776, 0.579]}}, {"atoms": "4 N, bonded to 1 H of the added atoms", "rise_Å": 0.01, "Bader_charge_e": [-2.42, -2.08], "change_of_Löwdin_charge_e": 0.08, "back_bonds_an_atom": {"before": 3.0, "kept": 3.0}, "kept_back_bonds": {"to": "Al", "length_Å": [1.804, 1.886], "ICOHP_eV": [-6.81, -5.54], "ICOBI": [0.797, 0.582]}}], "broken_back_bonds_in_the_cell": 0}, "levels_eV": {"about": "The edges are the highest filled and lowest empty levels on the mesh, from the vacuum over the top face. The whole slab's are often states of its untreated back, so the upper half's take only levels with a third or more of their weight above about the starting slab's middle, and can jump by 1 eV or more as a level crosses that share. They are a thin slab's, which may be surface states, and aren't the bulk's ionisation energy or electron affinity.", "edges": {"r²SCAN+rVV10": {"before": {"whole_slab": [-5.83, -2.68], "upper_half": [-5.83, -2.68]}, "after": {"whole_slab": [-7.39, -4.12], "upper_half": [-7.47, -3.17]}}, "HSE06": {"before": {"whole_slab": [-6.3, -2.43], "upper_half": [-6.3, -2.43]}, "after": {"whole_slab": [-8.0, -3.99], "upper_half": [-8.01, -2.97]}}}, "rise_of_the_vacuum_level_over_the_held_atoms'_potential": {"r²SCAN+rVV10": 1.56, "RPBE": 1.55, "rev-vdW-DF2": 1.47, "HSE06": 1.68}}, "other_structures": {"others_that_r²SCAN+rVV10_relaxed_to_within_0.01_to_0.2_eV_a_cell": 0, "some_with_other_sites_or_bonds (which needn't be the next lowest)": [{"r²SCAN+rVV10_energy_above_this_one_eV_a_cell": 1.1, "added_atoms": "4 F bonded to 1 Al; 4 H bonded to 1 N. Broken bonds of the surface's own: 12. New ones: 12."}]}, "structure": {"about": "Relaxed in r²SCAN+rVV10, in Cartesian Å, and without its 48 deepest atoms.", "cell": [[10.556, 0.0, 0.0], [-4.685, 8.773, 0.0], [0.0, 0.0, 28.0]], "added": ["F -1.95 6.76 12.48", "F 0.39 2.37 12.48", "F 3.29 3.92 12.48", "F 0.94 8.31 12.48", "H 4.24 1.97 11.83", "H 1.90 6.36 11.83", "H -0.87 4.88 11.83", "H 1.47 0.50 11.83"], "others": ["Al -2.14 7.31 10.91", "Al 0.20 2.92 10.91", "Al 0.60 8.77 10.91", "Al 2.94 4.38 10.91", "N -0.69 4.59 10.86", "N 4.39 1.66 10.86", "N 1.66 0.20 10.86", "N 2.05 6.05 10.86", "N 7.13 3.12 10.84", "N 4.79 7.50 10.84", "Al 7.96 1.56 10.67", "Al 5.62 5.95 10.67", "Al 8.17 4.37 10.05", "Al 5.51 2.95 10.05", "Al 3.17 7.34 10.05", "Al 5.83 8.76 10.05", "N -0.50 7.53 10.02", "N 1.84 3.15 10.02", "Al 0.38 5.88 10.02", "Al 2.72 1.49 10.02", "N -3.23 6.06 10.00", "N 4.58 4.59 10.00", "N -0.88 1.68 10.00", "N 6.92 0.21 10.00", "N 0.67 5.34 8.23", "N 3.01 0.95 8.23", "Al -0.78 8.05 8.22", "Al 1.56 3.67 8.22", "N 5.74 2.41 8.22", "N -2.06 3.88 8.22", "N -4.40 8.27 8.22", "N 3.39 6.80 8.22", "Al 4.29 5.12 8.20", "Al -3.51 6.60 8.19", "Al -1.17 2.21 8.19", "Al 6.63 0.74 8.19", "Al 6.84 3.66 7.34", "Al 4.50 8.05 7.34", "Al -0.98 5.13 7.33", "Al 4.10 2.20 7.33", "Al 1.37 0.74 7.33", "Al 1.76 6.59 7.33", "N 5.95 5.34 7.32", "N 8.29 0.95 7.32", "N -1.86 6.81 7.32", "N 0.86 8.26 7.32", "N 3.20 3.87 7.32", "N 0.48 2.42 7.32"]}, "beyond_DFT": {"method": "The RPA is exact exchange and the random-phase approximation's correlation on PBEsol's orbitals, in our DFT code, as single points without spin on the r²SCAN+rVV10 structures, and rSE adds renormalised single excitations. The slabs have one shifted k-point, or 2×2 where that needed a large correction, and 10 Å or more of vacuum, and the response a cutoff of 200 eV, with our DFT code's own corrections for the mesh and that cutoff. A 2×2 mesh moved three such energies by at most 2%, and six with large corrections by 1 to 22% (about 0.02 eV at most). 400 eV moved three on Si(100) by about 1%. These values haven't been checked against measurements.", "k_mesh": "1×1", "reaction": "HF(g) → HF(surface, split or whole)", "mean_from_the_starting_surface_eV": {"RPA": -3.61, "RPA+rSE": -3.68}}, "second_code": {"method": "r²SCAN+rVV10 single points on the same structures, in our DFT code and in VASP (600 eV), in eV. Both use one k-point, so they compare the codes and aren't converged values.", "HF(g) → HF(surface, split or whole)": {"our DFT code": -3.81, "VASP": -3.84}, "taking off AlF₃(g)": {"our DFT code": 7.56, "VASP": 7.63}}, "run_times": ["r²SCAN+rVV10 relaxation of the starting surface in our DFT code, with other functionals' single points (96 atoms): 544 s on 16 vCPUs (Intel Xeon).", "r²SCAN+rVV10 relaxations of a gas in our DFT code, with other functionals' single points, 3 runs (2 to 4 atoms): 56 to 1,851 s each on 8 vCPUs (AMD EPYC).", "relaxations with the treatment undone, on the learned potential PET-MAD-S (1.6): 29 s on 16 vCPUs (Intel Xeon).", "HSE06 single points in our DFT code, from r²SCAN+rVV10's states, 2 runs (96 to 104 atoms): 525 to 1,075 s each on 32 vCPUs (AMD EPYC 9755, Intel Xeon).", "basin hopping on the learned potentials PET-MAD-XS and PET-MAD-S (1.6), 2 runs (104 atoms): 1,597 to 1,894 s each on 16 vCPUs (AMD EPYC, Intel Xeon).", "r²SCAN+rVV10 relaxations of a coverage's candidates in our DFT code, with other functionals' single points (104 atoms): 862 s on 16 vCPUs (Intel Xeon).", "relaxations with a learned potential, and not DFT, 3 runs (104 atoms): 1 s each on one shared H100.", "r²SCAN+rVV10 relaxations of the surfaces that products leave behind, in our DFT code, with other functionals' single points (100 atoms): 858 s on 16 vCPUs (Intel Xeon).", "single point with r²SCAN+rVV10 in our DFT code, 3 runs (96 to 104 atoms): 41 to 85 s each on 16 vCPUs (AMD EPYC, Intel Xeon).", "the RPA on PBEsol's orbitals, in our DFT code, 2 runs (96 to 104 atoms): 27 to 30 s each on one H100.", "the RPA on PBEsol's orbitals, in our DFT code (2 atoms): 10 s on one H200."]}